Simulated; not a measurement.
{"property": "XPS core-level shifts at a defect", "host": "rutile SnO₂", "formula": "SnO2", "space_group": "P4_2/mnm", "defect": "F on a site of O next to a vacancy of O", "symbol": "F_O–v_O(+1)", "charge": 1, "series": ["Core-level shifts of F in rutile SnO₂", "Core-level shifts of the host's atoms around a guest on a site of O next to a vacancy of O in rutile SnO₂"], "method": "Every value is calculated by DFT, and not measured, in the plane-wave PAW program VASP 6.6.1. The cell has 120 sites, on a lattice from r²SCAN in our DFT code, with one mean-value k-point, a cutoff of 410 eV and the PAW files F, O and Sn_d. The start is the lowest state of this charge in an earlier search of many sites, shapes and spins, in r²SCAN and HSE06. Its relaxation is in the meta-GGA r²SCAN, as a closed shell. That state's bonds, charges and core levels are used to choose at most three atoms, within 5.5 Å of the defect. On that structure, r²SCAN, the screened hybrid HSE06 and the GGA PBEsol give each one's binding energy as the difference of two total energies (ΔSCF), without and with a whole core hole. Its electron leaves the cell, the valence electrons relax, and the atoms and the other core electrons are held. The hole has no spin, and there is no spin–orbit coupling. Such an energy holds a constant of the PAW file, so only its shift is given, from a reference in the same supercell. Our own code aligns each cell with the perfect one by its far atoms' core levels, and takes out the potential of a charged defect's images, as Kumagai and Oba's point charges (Phys. Rev. B 89, 195205) in the crystal's calculated static permittivity. Bader charges are from critic2, with the smooth valence density summed in the whole density's basins, so they can differ from all-electron ones. The warm-ups start from neutral atoms' density, which in a charged cell draws a harmless warning from VASP's mixer (BRMIX).", "definitions": "A positive shift is to a higher binding energy. It's that between two peaks of one sample, with one Fermi level, in the limit of few defects. A defect that moves the Fermi level also moves all the peaks together, which isn't counted. A charged defect's own potential is counted, with no screening by free carriers or by a nearby defect of the other sign. The initial-state part is from the Kohn–Sham core level in the ground state, and the screening part is the rest, which is negative where the electrons screen the hole better than at the reference. The final state is the one that an SCF with a closed shell reached, and there are no satellites, widths or intensities. Few atoms lie beside a dilute defect, so a shift doesn't show that its peak could be seen. A small v is a vacancy.", "lab_check": "This method missed its lab check, whose mark was a mean miss of 25%. On 36 shifts of a host's atom with one or two known bonds changed, r²SCAN's mean miss was 0.63 eV, or 56% of the measured shifts' mean size (59% in HSE06 and 52% in PBEsol). Of the 34 that were measured at 0.3 eV or more, it gave 33 the right sign and 1 almost no shift, but it gave the smaller shift of Si–H in silicon the wrong sign. All are lines of O, C, Si, Ge or As, so no metal's line was checked, and none was measured at a lone defect in a bulk crystal. They are of the same bond at a surface, at an interface or in a film, where its strain, screening and charge differ. Our shift was too large in 13 of the 14 where our defect was charged (mostly O–H), and too small in 15 of the 22 where it was neutral. On 6 shifts between two forms of a guest, mostly in heavily doped or implanted samples, r²SCAN's mean miss was 2.55 eV (89%), with every sign right. Most of that miss is from two shifts in SiO₂ between forms of opposite charge, which it made about 2.5 times too large.", "known_error": "In our tests in r²SCAN, a cell about twice as large moved 35 shifts at 16 charged defects by a mean 0.02 eV (1.5% of their mean size) and at most 0.08, and 12 shifts at 6 neutral ones by a mean 0.04 eV (6%) and at most 0.15, at a deep defect in silicon. A cutoff of 600 eV with harder PAW files for the light elements moved 20 shifts by a mean 0.01 eV (0.7%). Like atoms' core levels in the perfect cells differ by up to 0.04 eV, and mostly by under 0.01, so a shift of under 0.1 eV means little. Searching 61 defects again, with three times the random moves, found a lower state at 7 of their 183 stable charges (4%).", "lines": [{"line": "F 1s", "atom": "F1", "which": "the defect's own F", "neighbours_in_r²SCAN": "3 Sn at 2.07 to 2.27 Å", "Bader_charge_in_r²SCAN_e": -0.79, "against": "the line of F_O(+1) in the same crystal", "shift_eV": {"r²SCAN": -0.64, "HSE06": -0.67, "PBEsol": -0.54}, "agreement_between_methods": "The three methods agree on the sign. They span 0.13 eV, or 21% of their mean size.", "parts_in_r²SCAN_eV": {"initial_state": -0.44, "screening": -0.2}, "alignment_and_images_included_in_r²SCAN_eV": -0.04, "reference_sites_in_r²SCAN": [{"neighbours": "3 Sn at 2.20 to 2.21 Å and 1 O at 2.60 Å", "Bader_charge_e": -0.79}]}, {"line": "Sn 3d", "atom": "Sn2", "which": "the Sn whose bonds the defect changes most, or one of several such, which is on or near a site of its own, 1.9 Å from the nearest part of the defect", "neighbours_in_r²SCAN": "4 O at 2.04 to 2.11 Å and 1 F at 2.27 Å", "Bader_charge_in_r²SCAN_e": 2.01, "against": "the line of Sn in the perfect crystal", "shift_eV": {"r²SCAN": 0.09, "HSE06": 0.08, "PBEsol": 0.14}, "agreement_between_methods": "The three methods don't settle the sign, as at least one is within 0.1 eV of zero. They span 0.06 eV, or 58% of their mean size.", "parts_in_r²SCAN_eV": {"initial_state": 0.72, "screening": -0.63}, "alignment_and_images_included_in_r²SCAN_eV": 0.27, "reference_sites_in_r²SCAN": [{"neighbours": "6 O at 2.06 to 2.07 Å", "Bader_charge_e": 2.58}]}, {"line": "O 1s", "atom": "O11", "which": "of the O at and around the defect, the one with the largest initial-state shift, which is on or near a site of its own, 2.8 Å from the nearest part of the defect", "neighbours_in_r²SCAN": "3 Sn at 2.04 to 2.09 Å", "Bader_charge_in_r²SCAN_e": -1.27, "against": "the line of O in the perfect crystal", "shift_eV": {"r²SCAN": 0.44, "HSE06": 0.46, "PBEsol": 0.45}, "agreement_between_methods": "The three methods agree on the sign. They span 0.02 eV, or 4% of their mean size.", "parts_in_r²SCAN_eV": {"initial_state": 0.62, "screening": -0.18}, "alignment_and_images_included_in_r²SCAN_eV": 0.25, "reference_sites_in_r²SCAN": [{"neighbours": "3 Sn at 2.06 to 2.07 Å", "Bader_charge_e": -1.29}]}], "structure_in_r²SCAN": {"shape": "One F lies on a 3-fold site of O, with 3 Sn at 2.07 to 2.27 Å. A 3-fold site of O is empty, 2.79 Å from the F.", "largest_force_eV_per_Å": 0.03, "triplet_above_the_closed_shell_at_this_structure_and_k_point_eV": 1.93, "nearest_and_most_shifted_atoms": {"columns": "atom, x, y and z (Å from the defect's middle), Bader charge (e), and initial-state shift (eV; F 1s, O 1s and Sn 3d) from its own site in the perfect crystal, or for one of the defect's own atoms from its reference", "rows": ["F1 -0.983 -0.991 -0.001 -0.79 -0.44", "Sn2 0.176 0.180 1.560 +2.01 +0.72", "Sn3 0.172 0.176 -1.561 +2.02 +0.73", "Sn4 -2.457 -2.450 0.001 +2.59 +0.43", "Sn5 2.560 2.563 0.001 +2.42 +0.81", "O6 -1.417 -3.257 -1.577 -1.28 +0.34", "O7 -1.417 -3.257 1.578 -1.28 +0.34", "O8 -3.260 -1.413 -1.578 -1.28 +0.32", "O9 -3.260 -1.412 1.579 -1.28 +0.32", "O10 1.481 3.319 -1.561 -1.27 +0.62", "O11 1.481 3.319 1.563 -1.27 +0.62", "O12 3.312 1.488 -1.563 -1.27 +0.62", "O13 3.313 1.489 1.566 -1.27 +0.62", "O14 1.529 -1.380 -1.563 -1.27 +0.41", "O15 1.529 -1.382 1.566 -1.27 +0.40", "O16 -1.397 1.520 -1.560 -1.27 +0.41", "O17 3.950 3.978 0.001 -1.29 +0.50"]}, "references": {"F_O(+1)": "One F lies on a 3-fold site of O, with 3 Sn at 2.20 to 2.21 Å and 1 O at 2.60 Å."}, "primitive_cell_Å": ["0.0000 0.0000 3.2007", "4.7596 0.0000 0.0000", "0.0000 4.7596 0.0000"], "supercell_matrix": [[-2, 2, -1], [2, -1, -2], [-2, -2, 1]], "nearest_image_Å": 12.4}, "run_times": ["r²SCAN relaxation in VASP, with core levels and a triplet's single point, 2 runs (119 to 120 atoms): 454 to 580 s each on 16 vCPUs (AMD EPYC, Intel Xeon).", "r²SCAN relaxation of the perfect cell in VASP, with core levels (120 atoms): 275 s on 16 vCPUs (AMD EPYC).", "r²SCAN single point in VASP, and its Bader charges in critic2, 3 runs (119 to 120 atoms): 152 to 214 s each on 16 vCPUs (AMD EPYC, Intel Xeon).", "r²SCAN single points without a core hole and with each, in VASP, from a semilocal warm-up, 4 runs (119 to 120 atoms): 376 to 510 s each on 16 vCPUs (AMD EPYC, Intel Xeon).", "HSE06 single point without a core hole, in VASP, from a semilocal warm-up, 3 runs (119 to 120 atoms): 678 to 705 s each on 16 vCPUs (AMD EPYC).", "HSE06 single point with a core hole, in VASP, from a semilocal warm-up, 6 runs (119 to 120 atoms): 768 to 1,626 s each on 16 vCPUs (AMD EPYC).", "PBEsol single points without a core hole and with each, in VASP, from a semilocal warm-up, 4 runs (119 to 120 atoms): 220 to 326 s each on 16 vCPUs (AMD EPYC, Intel Xeon).", "PBEsol single point without a core hole, in VASP, from a semilocal warm-up (120 atoms): 95 s on 16 vCPUs (Intel Xeon)."]}